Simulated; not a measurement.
{"formula": "MnTiO3", "space_group": "R-3", "property": "the electronic and static permittivities, Born charges and optical vibrations at Γ", "method": {"name": "a repeat of the dielectric response, starting from the crystal as relaxed in r²SCAN+U (U = 1.7 eV on Mn and 1.4 eV on Ti)", "program": "VASP 6.6.1", "run_in": "PBEsol+U", "the_first_calculation_was_run_in": "PBEsol+U", "as_run": ["VASP calculated the response to a field by perturbation theory, and the vibrations at Γ from displacements in PBEsol+U, for the crystal as our DFT code relaxed it, in its magnetic order."], "the_first_calculation_in_general": "Perturbation theory gives the electronic permittivity and Born charges, without dispersion corrections. Where it can't take the ground state's functional, the crystal is relaxed in another. Harmonic vibrations give the ions' part. Against measurements, r²SCAN's electronic permittivity was typically 5% off (HSE06's 2%), at worst 31% high or 66% low, and the top frequency 3%. Across 120 crystals, r²SCAN's static permittivity was typically 4% off below 20, and 21% above. Our DFT code gives the electrons' response and force constants. A repeat uses VASP. Our own scripts take slopes where VASP gives only forces or Berry phases, impose symmetry and sum rules, find the modes, and apply Gonze and Lee's formulas.", "caveats": ["VASP's response to a field is on a fixed k-mesh, and unlike our DFT code's has no test of its own error."]}, "notes": ["VASP calculated the response to a field by perturbation theory, and the vibrations at Γ from displacements in PBEsol+U, for the crystal as our DFT code relaxed it, in its magnetic order.", "VASP's response to a field is on a fixed k-mesh, and unlike our DFT code's has no test of its own error."], "structure": {"cell": {"a": 5.143, "c": 14.29}, "sites": [["Mn", "6c", 0, 0, 0.1408], ["Ti", "6c", 0, 0, 0.3525], ["O", "18f", 0.015, 0.3775, 0.9227]], "relaxed_in": "r²SCAN+U (U = 1.7 eV on Mn and 1.4 eV on Ti)", "starting_structure": "a measured one from the Crystallography Open Database"}, "values": {"electronic_permittivity": 6.11, "static_permittivity": 23.0, "refractive_index": 2.472, "birefringence": 0.203, "lowest_optical_vibration_at_Γ_in_cm⁻¹": 159, "highest_vibration_at_Γ_without_the_longitudinal_shift_in_cm⁻¹": 667, "highest_vibration_at_Γ_with_the_longitudinal_shift_in_cm⁻¹": 723}, "notes_on_the_results": {"notes": ["Electronic permittivity ε∞, with the ions held: 6.44 in the plane of a and b and 5.45 along c, with a mean of 6.11. Well below the gap and above the vibrations, the mean gives a refractive index of 2.472, and the birefringence is 0.203, with the lower index for a field along c.", "Born charges in e, as means over directions: Mn +2.61, Ti +4.99 (principal values +3.43, +5.78 and +5.78), O −2.53 (principal values −3.83, −2.42 and −1.35).", "Static permittivity, with the ions free and the cell held: 25.8 in the plane of a and b and 17.2 along c, with a mean of 23.0. Of the 16.8 that the ions add to the mean, 6.76 comes from the vibration at 278 cm⁻¹ (kinetic energy 72% O and 22% Ti), 2.89 from that at 214 cm⁻¹ (54% Mn and 42% O) and 2.35 from that at 395 cm⁻¹ (92% O). The lowest vibration that adds 0.1 or more is at 204 cm⁻¹ (57% Mn, 25% Ti and 18% O), and adds 1.75. The polar vibrations' mean frequency, weighted by what each adds and taken over inverse squares, is 277 cm⁻¹.", "Optical vibrations at Γ, without the longitudinal shift, run from 159 to 667 cm⁻¹, and number 27. The lowest one's kinetic energy is 89% Mn, and the highest one's 95% O. With the field that a long polar wave brings, the highest frequency in any direction is 723 cm⁻¹, and that vibration's kinetic energy is 69% O and 29% Ti."]}, "run_times": {"this_calculation": ["VASP, PBEsol+U DFPT permittivity and Born charges with their ground state (10 atoms, 6×6×6 k-mesh, spin-polarised): 54 min on 16 vCPUs (AMD EPYC).", "VASP, PBEsol+U forces in one displaced cell for Γ phonons, 10 runs (10 atoms, 162 k-points, spin-polarised): 2.4 to 4.2 min each on 16 vCPUs, summing to 31 min.", "Together these used 23 vCPU-hours."]}}